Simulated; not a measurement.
{"formula": "PdSnS", "space_group": "P2_13", "property": "lattice thermal conductivity", "of": {"temperature_K": 600}, "method": {"name": "the phonons' Boltzmann equation with three-phonon, four-phonon and isotope scattering, and wave-like tunnelling between branches, on forces from r²SCAN", "program": "The DFT code, phono3py 4.13 and FourPhonon 1.3, with our own scripts for the force constants", "known_error": "In our test of r²SCAN near 300 K on 44 crystals that are bonded in three dimensions, it lay typically 13% above single crystals' measured values and 50% above polycrystals', and one in ten was off by a factor of 2."}, "notes": ["The crystal is taken as perfectly ordered, and any mixing of its elements on one kind of site, as in a solid solution, would usually lower the conductivity, and greatly if their masses differ widely.", "The conductivity is a mean over directions, for the perfect lattice as it is at 0 K, whether or not that survives to this temperature.", "The force constants were fitted to the forces in 90 randomly displaced supercells, with Born charges found by perturbation theory with r²SCAN.", "The strongest bonds set the cubic forces' share, which says little of a loosely held atom.", "The carriers' medians are weighted by the heat that each mode carries, and that of the free path needn't be the product of the other two. These medians follow whichever modes still carry the heat, so more scattering can raise them.", "Branches are counted from the lowest at each wavevector.", "The phonons' mesh has 729 wavevectors, and a listed mode's share of the heat is that of all its equivalent wavevectors together. The modes nearest Γ also stand for the longer waves that the mesh misses, so their shares, and those of the lowest frequencies, depend on the mesh.", "Tunnelling between branches is in the conductivity, and is left out of the shares of the heat and of the medians.", "Wavevectors q are in the reciprocal axes of the conventional cell.", "The values leave out spin–orbit coupling."], "caution": "The crystal's structure or ground state is in some doubt; see the notes after the results.", "values": {"conductivity_W_per_m_K": 5.7, "isotopically_pure_conductivity_W_per_m_K": 5.7, "conductivity_in_100_nm_grains_W_per_m_K": 3.3, "frequency_below_which_heat_is_carried_in_100_nm_grains_cm-1": {"50%": 57, "90%": 104}, "percent_of_heat_by_the_lowest_three_branches_in_100_nm_grains": 78, "lattice_thermal_diffusivity_mm2_per_s": 2.7, "isochoric_heat_capacity_MJ_per_m3_K": 2.08, "heat_carriers": {"median_free_path_nm": 67, "median_speed_km_per_s": 2.3, "median_lifetime_ps": 29, "percent_of_heat_capacity_that_carries_half_the_heat": 1.1}, "frequency_below_which_heat_is_carried_cm-1": {"50%": 47, "90%": 89}, "percent_of_heat_by_frequency_cm-1": {"0 to 40": 34, "40 to 60": 37, "60 to 80": 18, "80 to 100": 4, "100 to 120": 5, "over 120": 2}, "percent_of_heat_by_branch": {"1": 30, "2": 29, "3": 28, "4": 2, "5": 2, "6": 1, "7 to 36": 8}, "modes_that_carry_the_most_heat": [{"branch": 3, "at": "q = (1/9, 0, 0)", "equivalent_wavevectors": 6, "frequency_cm-1": 30, "speed_km_per_s": 4.9, "lifetime_ps": 74, "percent_of_heat": 8.4}, {"branch": 3, "at": "q = (1/9, 1/9, 0)", "equivalent_wavevectors": 12, "frequency_cm-1": 40, "speed_km_per_s": 4.5, "lifetime_ps": 37, "percent_of_heat": 6.2}, {"branch": 2, "at": "q = (1/9, 1/9, 0)", "equivalent_wavevectors": 12, "frequency_cm-1": 24, "speed_km_per_s": 2.7, "lifetime_ps": 76, "percent_of_heat": 4.7}, {"branch": 3, "at": "q = (1/9, 1/9, 1/9)", "equivalent_wavevectors": 8, "frequency_cm-1": 48, "speed_km_per_s": 4.3, "lifetime_ps": 39, "percent_of_heat": 3.6}, {"branch": 3, "at": "q = (2/9, 1/9, 1/9)", "equivalent_wavevectors": 24, "frequency_cm-1": 66, "speed_km_per_s": 3.6, "lifetime_ps": 14, "percent_of_heat": 2.3}, {"branch": 1, "at": "q = (2/9, 1/9, 1/9)", "equivalent_wavevectors": 24, "frequency_cm-1": 37, "speed_km_per_s": 2.3, "lifetime_ps": 31, "percent_of_heat": 2.2}, {"branch": 2, "at": "q = (1/3, 1/9, 1/9)", "equivalent_wavevectors": 24, "frequency_cm-1": 49, "speed_km_per_s": 2.2, "lifetime_ps": 35, "percent_of_heat": 2.1}, {"branch": 2, "at": "q = (2/9, 1/9, 1/9)", "equivalent_wavevectors": 24, "frequency_cm-1": 38, "speed_km_per_s": 2.4, "lifetime_ps": 26, "percent_of_heat": 2.0}], "heat_capacity_weighted_anharmonic_linewidth_percent_of_frequency": 1.5, "cubic_forces_at_classical_thermal_displacements_percent_of_harmonic": 25, "four_phonon_percent_of_heat_carrying_phonons_scattering": 9, "tunnelling_percent_of_conductivity": 2}, "structure": {"cell": {"a": 6.172}, "sites": [["Pd", "4a", 0.0109, 0.0109, 0.0109], ["Sn", "4a", 0.3845, 0.3845, 0.3845], ["S", "4a", 0.6215, 0.6215, 0.6215]], "relaxed_in": "r²SCAN", "starting_structure": "a calculated one, made by putting other elements into a structure from the Materials Project or the Crystallography Open Database and relaxing it with the learned potential PET-OMat"}, "ground_state": {"method": "r²SCAN", "program": "dft", "energy_above_hull_meV_per_atom": 0, "magnetic_order": "none"}, "notes_on_the_results": {"notes": ["The conductivity would be 10% higher without four-phonon scattering, and 2% lower in the relaxation-time approximation.", "Our own correction for the longest sound waves, which phono3py's mesh samples poorly, gives 12% of the conductivity.", "The grains' walls are taken to scatter every phonon. The conductivity in grains includes 0.13 W/(m K) of tunnelling, which was calculated again with the walls' scattering added to the modes' widths.", "By the fitted force constants, the lowest optical mode at Γ is 84 cm⁻¹, with 76% of its kinetic energy on Sn and 15% on Pd; and the lowest mode of the waves that double the cell, at X, is 58 cm⁻¹, moving the atoms mostly across the wavevector, with 54% of its kinetic energy on Sn and 37% on Pd. A mode can be low because its atoms are heavy, so these shares needn't show which atom is held most loosely.", "A separate calculation of its harmonic spectrum, by frozen waves, found no imaginary mode at its own wavevectors.", "The remaining notes are on the crystal's structure and ground state.", "Learned potentials relaxed some other structures of this formula and put them higher, and DFT didn't calculate them, so one may still be lower.", "In r²SCAN, a gap as narrow as this crystal's is often half the real one, or less."]}, "run_times": {"this_property": ["Drawing of randomly displaced supercells: 2 s on 4 vCPUs (AMD EPYC).", "r²SCAN single point, 94 runs: from 10 s (36 atoms, 24 k-points) to 1.8 min (60 atoms, 48 k-points) on 16 vCPUs, summing to 65 min.", "r²SCAN DFPT permittivity and Born charges with their ground state (12 atoms, 250 k-points, 686-point k-mesh for the density and further k-points of its own for the field's response): 80 s on 16 vCPUs (Intel Xeon).", "phono3py and FourPhonon, phonon Boltzmann transport with three-phonon scattering and randomly sampled four-phonon processes, after a fit of force constants to given forces (12 atoms, 729 three-phonon q-points): 83 s on 16 vCPUs (Intel Xeon).", "Together these used 18 vCPU-hours."]}}